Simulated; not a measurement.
{"formula": "CrCmPoO6", "space_group": "P-31c", "property": "Bader charges", "method": {"name": "r²SCAN, with Bader's analysis of the density", "program": "our DFT code", "known_error": "In our tests on over 100 crystals, our DFT code's and VASP's mean charges of an element differed by 0.01 e in the median, and by about 0.3 e at most, in perchlorates, where our DFT code's match a calculation with all the electrons."}, "notes": ["A Bader charge is not an oxidation state: in a salt it's usually smaller, and in an alloy it also counts how the atoms share the space.", "Our own script averages the atoms' charges, and gives any maximum of the density on a bond between two like atoms of a non-metal or metalloid to those atoms.", "The values leave out spin–orbit coupling.", "The remaining notes are on the crystal's structure and ground state.", "Nearly all the compounds of Cm and Po from which the hull is built are copies of like elements' compounds, so a missing competing phase is likelier than usual.", "Without spin–orbit coupling, the gap in r²SCAN of a compound of Pb, Bi or Po can be far wider than the real one, as it is in PbTe and Bi₂Te₃.", "r²SCAN can choose the wrong magnetic order, or give one to a crystal that really has none."], "caution": "The crystal's structure or ground state is in some doubt; see the notes after the results.", "values": {"mean_charges_e": {"Cr": 1.95, "Cm": 2.27, "Po": 2.83, "O": -1.18}, "mean_basin_volumes_Å3": {"Cr": 7.2, "Cm": 17.8, "Po": 12.7, "O": 14.0}}, "structure": {"cell": {"a": 5.292, "c": 10.024}, "sites": [["Cr", "2c", "1/3", "2/3", 0.25], ["Cm", "2b", 0, 0, 0], ["Po", "2d", "2/3", "1/3", 0.25], ["O", "12i", -0.0194, 0.3518, 0.6403]], "relaxed_in": "r²SCAN", "starting_structure": "a guess, made by putting other elements into another crystal's structure, with its cell estimated from like compounds, by learned potentials and a fit to DFT's volumes"}, "ground_state": {"method": "r²SCAN", "program": "our DFT code", "energy_above_hull_meV_per_atom": 137, "magnetic_order": "antiferromagnetic"}, "notes_on_the_results": {"notes": ["The remaining notes are on the crystal's structure and ground state.", "A non-collinear magnetic order, of which none was calculated, is likely to be lower.", "The ground state's band edges weren't searched for again with spin–orbit coupling, so its gap with that may be too wide."]}, "run_times": {"this_property": ["Our DFT code, r²SCAN single point with Bader charges (36 atoms, 96 k-points, spin-polarised): 85 s on 16 vCPUs (Intel Xeon)."]}}